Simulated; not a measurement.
{"material": "amorphous SiO₂/largely crystalline HfO₂ with an oxide layer of 75% Yb and 25% In", "family": "dipole layers between amorphous silica and largely crystalline hafnia", "design": {"dopant": "Yb", "codopant": "In", "share": 25}, "added_cations_1e14_per_cm2": {"In": 1.81, "Yb": 5.44}, "method": "Learned potentials made this structure. NEP89 quenched the two films, and PET-MAD relaxed them, and then, with every mass set to 25 u, melted the middle of the stack at 5000 K, held it at 3200 K for 4.5 ps, cooled it to 1400 K in 9 ps and then to 100 K, and relaxed it. r²SCAN in VASP at 420 eV (PAW, Γ point, dipole correction) then relaxed it for up to 12 steps, towards 0.12 eV/Å. Atoms tagged 0 stayed where the potentials put them, and those tagged 2 moved as one body. A threshold shift is the vacuum step of a blank, which is the same stack with a layer of HfO₂, less this stack's. The learned potential is poor for open 4f shells, so it melted Lu in place of Yb, and only the DFT relaxation tells the two apart. There Yb is trivalent, with its 4f electrons held in the core, so their levels are left out of the gap. Our DFT code has no PAW file of Eu, Gd or Yb with 4f in the core, so VASP calculated these cells. The undoped ones are our DFT code's.", "check_against_measurements": "This method missed its check: for six elements, differences between mean shifts were 0.32 V off, where 0.25 was allowed and predicting no change gives 0.44. That supports a large change's direction, and not its size. The other quantities are unchecked. No measured shift was compared for In. No measured shift was compared for Yb.", "limits": "There is no silicon channel, gate metal or fixed charge, and the layer was put at the interface by hand. The potentials have no explicit long-range electrostatics. PET-MAD's energies favour large dipoles more than r²SCAN's do, so it probably exaggerates differences between layers. The slab's free faces can set its gap. The melt's height is fixed by an assumed volume for each oxide, which the added thickness mostly repeats.", "note": "This is one small glass. Its step scatters from glass to glass by 0.6 to 1.2 V, depending on the layer, so only the mean of many is a prediction. A state's shares are of its weight inside VASP's PAW spheres, and another division would give other shares.", "zero_of_the_shifts": "The blank only adds HfO₂ to HfO₂, which should shift nothing, yet its vacuum step lies 0.26 ± 0.05 V from that of the stack with no layer, for an unknown cause. So the zero of these shifts is unsure by about that much, and those from the blank were mostly more negative than the measured ones. This layer's mean shift is negative from the blank and positive from the stack with no layer, so the calculation doesn't show which way it moves a threshold.", "threshold_shift_of_all_cells_V": {"mean": -0.165, "standard_error": 0.072, "cells": 125, "mean_from_the_stack_with_no_layer": 0.103}, "r2SCAN": {"vacuum_step_hafnia_less_silica_eV": -2.997, "slab_gap_eV": 3.677, "highest_filled_state_shares": {"Si": 0.0, "O": 0.92, "Hf": 0.0, "In": 0.01, "Yb": 0.06}, "lowest_empty_state_shares": {"Si": 0.0, "O": 0.14, "Hf": 0.83, "In": 0.02, "Yb": 0.0}, "threshold_shift_V": 1.303, "largest_force_left_eV_per_angstrom": 0.167, "dopants": {"In": {"effective_coordination_number": 4.57, "oxygen_bond_angstrom": 2.14, "share_of_its_oxygens_on_Si": 0.6, "share_of_its_oxygens_on_Hf": 0.4}, "Yb": {"effective_coordination_number": 5.35, "oxygen_bond_angstrom": 2.199, "share_of_its_oxygens_on_Si": 0.43, "share_of_its_oxygens_on_Hf": 0.64}}, "Si_O_Si_bridges": 41, "oxygens_on_one_Si": 14, "O_O_bonds": 0}, "structure_from_the_learned_potentials": {"cell_angstrom": [10.5, 10.5, 29.0], "elements": "Si O O O O O Si O O O O O Si Si O Si O O O Si O O O Si O Si Si Si O O Si Si O Si Si Si O O O Si Si O Si O O Si O O O O O Si O Si O O O O Si O Si O Si O O O O O O O O O O O O O O O Hf Hf O O O O O Hf Hf Hf Hf O O O O O O O Hf O Hf Hf O Hf O Hf Hf O O O O O Hf O O O O O O Hf O O O Hf O O Hf Hf O Hf O O Hf O Hf Hf O Hf O O O O O O Hf Hf In O O Yb O Yb O O Yb O O Yb O Yb O Yb O O In O", "tags": "11011111001111111000010010000111011000100000100000101010101000101110011111122212122121211121221121222221222111211212211212111112221221221112221111111111111111111111", "positions_angstrom": [[9.589, 1.355, 11.569], [10.151, 9.266, 15.519], [5.498, 1.942, 7.704], [5.302, 8.708, 11.803], [9.833, 10.341, 11.98], [3.862, 7.918, 9.691], [2.648, 6.918, 9.332], [5.462, 5.41, 14.521], [8.62, 5.064, 6.605], [3.021, 6.167, 7.911], [3.005, 3.096, 11.858], [7.09, 4.198, 11.426], [5.322, 7.922, 10.433], [5.467, 1.602, 14.655], [2.051, 8.166, 12.545], [4.11, 6.262, 14.582], [5.934, 6.418, 10.647], [2.45, 4.68, 5.702], [6.457, 4.384, 7.933], [3.416, 8.642, 6.166], [3.221, 0.674, 7.344], [8.083, 5.717, 9.263], [1.993, 8.897, 6.961], [6.089, 3.212, 6.882], [0.551, 5.985, 12.23], [8.752, 9.887, 7.227], [2.376, 6.126, 6.396], [6.188, 8.374, 7.716], [5.011, 3.895, 5.879], [3.542, 1.451, 9.733], [2.076, 6.529, 12.216], [3.887, 1.911, 11.25], [9.232, 0.253, 5.927], [7.364, 5.656, 10.741], [9.538, 6.067, 12.8], [0.744, 7.982, 7.488], [3.233, 3.182, 7.697], [9.786, 8.64, 7.399], [1.188, 7.616, 9.026], [7.53, 5.58, 7.72], [8.826, 3.444, 6.506], [0.48, 1.343, 7.544], [0.002, 1.269, 5.985], [3.533, 9.895, 5.135], [2.538, 6.087, 10.721], [3.462, 3.5, 6.098], [7.404, 2.807, 6.034], [4.726, 8.61, 7.099], [8.807, 0.345, 8.546], [3.287, 2.171, 5.191], [3.04, 5.926, 13.382], [3.953, 1.818, 8.246], [10.344, 2.281, 12.734], [2.821, 0.724, 5.738], [9.11, 4.606, 13.358], [9.991, 2.781, 5.578], [5.469, 2.214, 11.044], [9.069, 2.975, 8.048], [6.74, 2.677, 11.894], [6.768, 6.92, 7.298], [9.789, 1.638, 8.605], [0.836, 6.633, 6.558], [9.916, 3.326, 13.916], [7.237, 9.408, 7.053], [3.532, 0.742, 12.35], [10.249, 1.794, 10.142], [8.039, 1.785, 11.561], [3.229, 7.18, 5.484], [1.272, 0.677, 5.224], [8.426, 6.45, 11.698], [6.343, 2.271, 13.442], [6.261, 8.628, 9.301], [1.018, 0.04, 18.208], [9.207, 5.467, 19.937], [2.367, 9.135, 16.547], [10.035, 5.445, 23.816], [1.978, 5.451, 23.855], [7.546, 3.703, 22.047], [0.051, 3.828, 16.531], [0.83, 0.195, 23.436], [1.388, 7.046, 18.715], [10.072, 3.695, 21.858], [1.979, 8.944, 23.855], [3.815, 3.766, 17.972], [4.779, 5.457, 23.797], [10.139, 0.262, 19.737], [3.41, 8.95, 22.32], [10.164, 3.46, 19.793], [2.611, 5.604, 17.856], [3.676, 8.945, 20.219], [4.781, 1.956, 23.798], [8.866, 8.972, 20.214], [10.072, 7.197, 21.859], [4.82, 7.202, 21.838], [0.906, 1.894, 19.965], [6.292, 5.416, 19.954], [8.663, 5.453, 22.343], [1.238, 2.087, 16.569], [8.662, 1.953, 22.342], [0.83, 7.198, 23.437], [7.548, 7.205, 22.047], [6.071, 0.205, 23.43], [4.779, 8.954, 23.794], [2.34, 8.948, 18.691], [0.831, 3.696, 23.437], [2.292, 0.197, 22.037], [4.82, 3.7, 21.842], [3.65, 0.142, 18.208], [1.592, 0.222, 14.211], [3.683, 5.492, 19.975], [6.072, 3.704, 23.43], [1.029, 5.66, 16.497], [3.878, 7.476, 18.076], [7.219, 5.454, 23.86], [4.272, 7.897, 14.695], [2.294, 3.7, 22.04], [10.035, 8.953, 23.814], [1.002, 0.042, 16.115], [8.884, 5.386, 16.581], [1.981, 1.946, 23.855], [8.903, 1.923, 20.282], [6.072, 7.204, 23.427], [6.62, 7.156, 18.097], [9.121, 3.286, 18.055], [5.12, 7.128, 19.714], [7.8, 5.498, 18.269], [0.871, 9.05, 20.138], [3.411, 1.949, 22.323], [7.222, 1.956, 23.865], [7.544, 0.206, 22.048], [5.108, 3.738, 19.615], [7.219, 8.956, 23.861], [3.41, 5.452, 22.322], [5.049, 0.213, 19.657], [2.291, 7.2, 22.036], [8.662, 8.955, 22.341], [6.15, 1.904, 19.319], [5.044, 0.024, 14.689], [8.714, 0.204, 18.192], [4.819, 0.203, 21.842], [10.039, 1.946, 23.811], [10.07, 0.193, 21.856], [10.242, 7.4, 19.792], [7.587, 8.973, 18.537], [7.505, 1.9, 17.683], [3.571, 5.649, 16.058], [6.271, 2.049, 16.015], [2.382, 2.037, 18.46], [3.783, 2.004, 20.182], [10.042, 7.101, 16.077], [6.205, 8.949, 20.011], [9.238, 2.771, 15.273], [4.534, 9.245, 16.41], [6.117, 10.049, 17.699], [1.169, 4.077, 18.486], [2.294, 2.287, 13.63], [9.17, 7.608, 18.066], [0.258, 9.162, 13.346], [6.466, 4.072, 17.821], [5.13, 4.037, 16.075], [4.094, 2.511, 14.84], [9.664, 7.228, 13.937], [3.901, 9.344, 13.079], [0.875, 3.783, 14.502]]}, "structure_after_r2SCAN": {"cell_angstrom": [10.5, 10.5, 29.0], "elements": "Si O O O O O Si O O O O O Si Si O Si O O O Si O O O Si O Si Si Si O O Si Si O Si Si Si O O O Si Si O Si O O Si O O O O O Si O Si O O O O Si O Si O Si O O O O O O O O O O O O O O O Hf Hf O O O O O Hf Hf Hf Hf O O O O O O O Hf O Hf Hf O Hf O Hf Hf O O O O O Hf O O O O O O Hf O O O Hf O O Hf Hf O Hf O O Hf O Hf Hf O Hf O O O O O O Hf Hf In O O Yb O Yb O O Yb O O Yb O Yb O Yb O O In O", "tags": "11011111001111111000010010000111011000100000100000101010101000101110011111122212122121211121221121222221222111211212211212111112221221221112221111111111111111111111", "positions_angstrom": [[9.481, 1.44, 11.516], [10.233, 9.488, 15.473], [5.498, 1.942, 7.704], [5.295, 8.76, 11.79], [9.737, 10.44, 11.972], [3.879, 7.929, 9.683], [2.658, 6.937, 9.32], [5.59, 5.663, 14.416], [8.62, 5.064, 6.605], [3.021, 6.167, 7.911], [2.875, 3.22, 11.77], [7.224, 4.3, 11.416], [5.336, 7.959, 10.424], [5.513, 1.806, 14.559], [2.045, 8.292, 12.513], [4.224, 6.494, 14.494], [5.985, 6.477, 10.668], [2.45, 4.68, 5.702], [6.457, 4.384, 7.933], [3.416, 8.642, 6.166], [3.221, 0.674, 7.344], [8.12, 5.757, 9.242], [1.993, 8.897, 6.961], [6.089, 3.212, 6.882], [0.591, 6.059, 12.319], [8.752, 9.887, 7.227], [2.376, 6.126, 6.396], [6.188, 8.374, 7.716], [5.011, 3.895, 5.879], [3.542, 1.464, 9.739], [2.099, 6.644, 12.211], [3.841, 2.081, 11.199], [9.232, 0.253, 5.927], [7.436, 5.757, 10.724], [9.559, 6.214, 12.822], [0.744, 7.982, 7.488], [3.233, 3.182, 7.697], [9.786, 8.64, 7.399], [1.196, 7.628, 9.028], [7.53, 5.58, 7.72], [8.826, 3.444, 6.506], [0.48, 1.343, 7.544], [0.002, 1.269, 5.985], [3.533, 9.895, 5.135], [2.534, 6.145, 10.734], [3.462, 3.5, 6.098], [7.404, 2.807, 6.034], [4.726, 8.61, 7.099], [8.807, 0.345, 8.546], [3.287, 2.171, 5.191], [3.123, 6.093, 13.357], [3.953, 1.818, 8.246], [10.099, 2.408, 12.719], [2.821, 0.724, 5.738], [9.058, 4.808, 13.46], [9.991, 2.781, 5.578], [5.384, 2.524, 10.994], [9.069, 2.975, 8.048], [6.738, 2.805, 11.781], [6.768, 6.92, 7.298], [9.789, 1.638, 8.605], [0.836, 6.633, 6.558], [9.817, 3.461, 13.913], [7.237, 9.408, 7.053], [3.614, 0.948, 12.367], [10.254, 1.834, 10.139], [7.922, 1.803, 11.347], [3.229, 7.18, 5.484], [1.272, 0.677, 5.224], [8.504, 6.574, 11.662], [6.424, 2.4, 13.348], [6.272, 8.658, 9.297], [1.131, 0.333, 18.092], [9.333, 5.777, 19.805], [2.449, 9.411, 16.439], [10.178, 5.767, 23.652], [2.121, 5.773, 23.691], [7.689, 4.025, 21.883], [0.204, 4.078, 16.43], [0.973, 0.518, 23.272], [1.468, 7.348, 18.532], [10.215, 4.017, 21.694], [2.122, 9.266, 23.691], [3.966, 4.053, 17.858], [4.922, 5.779, 23.633], [10.257, 0.579, 19.591], [3.553, 9.272, 22.156], [10.32, 3.765, 19.652], [2.741, 5.892, 17.737], [3.8, 9.26, 20.073], [4.924, 2.278, 23.634], [8.99, 9.282, 20.063], [10.215, 7.519, 21.695], [4.964, 7.524, 21.674], [1.038, 2.19, 19.811], [6.409, 5.722, 19.797], [8.806, 5.775, 22.179], [1.398, 2.343, 16.429], [8.805, 2.275, 22.178], [0.973, 7.52, 23.273], [7.691, 7.527, 21.883], [6.214, 0.527, 23.266], [4.923, 9.276, 23.63], [2.448, 9.245, 18.576], [0.974, 4.019, 23.273], [2.435, 0.519, 21.873], [4.963, 4.022, 21.678], [3.759, 0.427, 18.075], [1.597, 0.435, 14.108], [3.804, 5.823, 19.839], [6.215, 4.026, 23.266], [1.204, 5.877, 16.338], [3.982, 7.788, 17.957], [7.363, 5.777, 23.696], [4.33, 8.125, 14.621], [2.437, 4.022, 21.876], [10.178, 9.275, 23.65], [1.073, 0.291, 16.019], [9.053, 5.651, 16.524], [2.125, 2.268, 23.691], [9.05, 2.239, 20.144], [6.215, 7.526, 23.263], [6.719, 7.472, 17.974], [9.314, 3.542, 17.946], [5.239, 7.442, 19.567], [7.916, 5.836, 18.154], [0.984, 9.346, 19.998], [3.554, 2.271, 22.159], [7.366, 2.278, 23.701], [7.687, 0.528, 21.884], [5.271, 4.014, 19.456], [7.363, 9.278, 23.697], [3.553, 5.774, 22.158], [5.192, 0.525, 19.486], [2.434, 7.522, 21.871], [8.805, 9.277, 22.177], [6.3, 2.205, 19.124], [5.086, 0.236, 14.629], [8.834, 0.497, 18.051], [4.962, 0.525, 21.677], [10.183, 2.269, 23.647], [10.213, 0.515, 21.692], [10.354, 7.716, 19.644], [7.698, 9.282, 18.4], [7.704, 2.226, 17.448], [3.737, 5.909, 15.991], [6.305, 2.274, 15.92], [2.528, 2.322, 18.317], [3.945, 2.312, 20.031], [10.216, 7.344, 16.014], [6.333, 9.268, 19.883], [9.252, 2.93, 15.346], [4.631, 9.474, 16.324], [6.21, 10.315, 17.578], [1.326, 4.363, 18.358], [2.319, 2.483, 13.604], [9.249, 7.886, 17.949], [0.26, 9.336, 13.289], [6.632, 4.378, 17.666], [5.254, 4.272, 15.952], [4.167, 2.759, 14.722], [9.702, 7.424, 13.914], [3.906, 9.519, 12.995], [0.82, 3.922, 14.398]]}, "run_times": ["melt and quench of 2 cells with the learned potential PET-MAD, 64 runs (164 atoms): 4,088 to 6,541 s each on 4 vCPUs (AMD EPYC).", "r²SCAN relaxation in VASP, 127 runs (164 atoms): 902 to 9,894 s each on 16 vCPUs (AMD EPYC, Intel Xeon).", "HSE06 single point in VASP, 4 runs (164 atoms): 1,234 to 2,274 s each on 16 vCPUs (AMD EPYC).", "r²SCAN relaxation in VASP, with no result as it passed its time limit: 24,004 s on 16 vCPUs (AMD EPYC)."]}